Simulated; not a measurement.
{"formula": "NaCo2AlF8", "space_group": "P2/m", "property": "Bader charges", "method": {"name": "r²SCAN+U (U = 2.3 eV on Co), with Bader's analysis of the density", "program": "our DFT code", "known_error": "In our tests on over 100 crystals, our DFT code's and VASP's mean charges of an element differed by 0.01 e in the median, and by about 0.3 e at most, in perchlorates, where our DFT code's match a calculation with all the electrons."}, "notes": ["Sites are numbered by element in the order of the structure's list, and are given only where an element's atoms differ by 0.05 e or more.", "A Bader charge is not an oxidation state: in a salt it's usually smaller, and in an alloy it also counts how the atoms share the space.", "Our own script averages the atoms' charges, and gives any maximum of the density on a bond between two like atoms of a non-metal or metalloid to those atoms.", "The remaining notes are on the crystal's structure and ground state.", "In our tests on five chlorides and bromides, the gap in r²SCAN with a U was up to 1.5 eV too narrow. We have tested no fluoride, whose gap may be several eV too narrow.", "r²SCAN+U can choose the wrong magnetic order, or give one to a crystal that really has none.", "With a U, an order of the d orbitals can distort a crystal far more than it really does."], "values": {"mean_charges_e": {"Na": 0.9, "Co": 1.57, "Al": 2.64, "F": -0.83}, "charges_of_unlike_sites_e": {"F1": -0.79, "F2": -0.84, "F3": -0.85}, "mean_basin_volumes_Å3": {"Na": 7.5, "Co": 9.5, "Al": 3.1, "F": 13.5}}, "structure": {"cell": {"a": 4.647, "b": 6.322, "c": 4.682, "beta": 90.85}, "sites": [["Na", "1a", 0, 0, 0], ["Co", "2l", 0.5, 0.2525, 0.5], ["Al", "1b", 0, 0.5, 0], ["F", "2m", 0.3293, 0, 0.6947], ["F", "2n", 0.2845, 0.5, 0.7202], ["F", "4o", 0.1885, 0.2952, 0.1923]], "relaxed_in": "r²SCAN+U (U = 2.3 eV on Co)", "starting_structure": "a calculated one from the Alexandria database"}, "ground_state": {"method": "r²SCAN+U", "program": "our DFT code", "energy_above_hull_meV_per_atom": 35, "magnetic_order": "antiferromagnetic"}, "notes_on_the_results": {"notes": ["The remaining notes are on the crystal's structure and ground state.", "The crystal's relaxation began in space group Cmmm with 12 atoms in the primitive cell, and didn't keep that symmetry."]}, "run_times": {"this_property": ["Our DFT code, r²SCAN+U single point with Bader charges (24 atoms, 128 k-points, spin-polarised): 39 s on 16 vCPUs (Intel Xeon)."]}}